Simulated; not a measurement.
{"material": "amorphous Ti₇₅Ta₂₅ oxide", "nominal_atomic_percent": {"O": 68.0, "Ta": 8.0, "Ti": 24.0}, "how_its_cells_were_made": "The learned potential PET-MAD-S 1.6 cooled 6 melts of about 100 atoms (starting temperature 3600 to 4300 K) at 79 to 94 K/ps, with its pressure corrected to DFT's, to 45% of their starting temperature, and then to 300 K in a few ps. VASP, in r²SCAN+rVV10 without spin, then relaxed each glass's atoms and volume at 0 K. Springs kept the hot anions from pairing. So fast a quench leaves more disorder than a real glass has, and the composition may really crystallise or unmix.", "cell": "Number 4 of 6. One cell's values scatter about the glass's.", "atoms_in_the_cell": {"O": 68, "Ta": 8, "Ti": 24}, "structure": {"method": "A learned potential's quench, last relaxed in r²SCAN+rVV10 by our DFT code.", "cubic_cell_side_angstrom": 10.496, "positions_angstrom": {"O": [[3.23, 7.55, 2.73], [0.31, 2.03, 5.9], [1.73, 8.6, 8.08], [4.26, 9.2, 8.8], [6.2, 0.52, 4.13], [1.03, 6.13, 4.01], [10.19, 1.96, 1.96], [5.83, 4.68, 1.16], [8.47, 5.34, 2.91], [4.7, 1.55, 8.53], [10.3, 7.6, 9.65], [2.89, 4.9, 2.04], [2.85, 5.77, 9.84], [0.44, 6.6, 6.87], [3.69, 2.6, 6.08], [7.54, 8.59, 4.93], [6.21, 6.17, 5.03], [6.7, 7.2, 2.58], [5.77, 8.05, 6.73], [5.37, 1.26, 1.35], [8.82, 3.29, 6.98], [5.4, 4.54, 6.93], [2.27, 8.27, 5.08], [3.8, 9.75, 1.9], [2.0, 0.74, 7.14], [8.71, 3.83, 0.46], [0.7, 0.03, 4.43], [8.82, 0.51, 5.79], [3.68, 5.69, 5.09], [9.32, 7.69, 1.5], [9.48, 7.59, 3.9], [10.34, 10.12, 0.22], [7.78, 9.04, 10.0], [4.71, 2.96, 3.58], [7.22, 6.73, 10.13], [1.21, 4.47, 6.07], [9.86, 10.1, 8.13], [4.66, 0.02, 6.33], [7.95, 0.82, 0.55], [8.37, 7.53, 7.69], [9.86, 1.87, 9.41], [4.68, 3.96, 9.31], [8.77, 5.62, 5.56], [2.31, 8.16, 0.06], [4.72, 7.06, 0.77], [1.29, 3.28, 0.26], [0.16, 4.38, 2.35], [5.27, 6.71, 8.63], [7.18, 2.59, 2.41], [7.05, 9.99, 7.98], [7.43, 1.96, 8.69], [2.0, 1.25, 1.87], [8.68, 10.4, 3.1], [1.63, 2.81, 3.86], [10.31, 8.97, 6.03], [9.82, 4.88, 8.56], [9.06, 2.76, 4.14], [6.42, 9.37, 1.64], [3.33, 0.55, 4.16], [7.02, 4.35, 8.94], [0.98, 6.59, 1.37], [6.36, 2.25, 6.16], [2.36, 0.74, 9.96], [3.17, 6.7, 7.24], [4.79, 8.7, 4.15], [1.12, 9.09, 2.39], [2.18, 3.31, 8.26], [3.63, 2.85, 0.91]], "Ta": [[10.35, 8.1, 7.89], [6.82, 8.09, 8.46], [2.04, 6.4, 5.56], [2.55, 9.36, 3.55], [5.86, 3.0, 7.96], [8.34, 0.3, 9.24], [7.13, 0.6, 2.24], [0.64, 1.33, 0.29]], "Ti": [[9.22, 9.26, 4.5], [1.99, 2.79, 6.53], [9.93, 4.88, 6.69], [0.55, 8.38, 0.7], [10.28, 6.22, 2.72], [8.78, 3.56, 9.17], [3.53, 0.83, 0.94], [4.94, 6.17, 6.43], [5.33, 3.1, 1.91], [5.81, 5.44, 10.01], [5.04, 8.14, 2.27], [4.65, 1.59, 4.81], [3.7, 0.2, 7.88], [2.84, 3.94, 9.79], [0.2, 1.73, 3.85], [3.14, 7.7, 8.86], [5.86, 9.38, 5.37], [0.3, 0.26, 6.48], [7.64, 7.85, 1.05], [8.19, 2.18, 5.69], [2.87, 6.54, 1.21], [8.87, 3.65, 2.25], [7.73, 6.59, 4.32], [1.87, 3.44, 2.11]]}}, "density": {"method": "The volume that VASP's r²SCAN+rVV10 gave after the learned potential's quench.", "known_error": "It was 4% from the measured density (root mean square) in 45 oxide glasses and dense films.", "g_per_cm3": 5.29}, "thermal_conductivity": {"method": "Calculated by the harmonic theory of Allen and Feldman, in r²SCAN+rVV10 without spin, by our plane-wave PAW DFT code. That relaxed the cell's atoms again at its volume, to 0.003 eV/Å, and found its force constants by perturbation theory, at 500 eV and Γ. They were interpolated to 4×4×4 wavevectors, with the long-ranged forces of the Born charges. A mode's diffusivity sums its couplings to the others by the heat flux, and we gave that sum's delta function a Gaussian's standard deviation of 1.2 meV, which is four spacings of the lower half of the modes. The modes have Bose–Einstein statistics, and the structure is frozen at every temperature. Anharmonicity, the long free paths of sound waves, any electrons' heat and a film's interfaces are left out.", "known_error": "It usually reads low, and it failed its check on films. For about 55 bulk oxide glasses at room temperature, it gave a median 0.8 of the measured value, and 0.65 to 1.1 for eight in ten. About a quarter of those were measured as diffusivities, which we multiplied by our own heat capacities. For 19 oxide and nitride films the median was 0.8 too, but that range was 0.5 to 1.6, and it predicted the changes between one laboratory's films no better than assuming none. In–Zn and In–Ga–Zn oxides read 0.45 to 0.75, and no oxide of Hf or Zr could be checked. Other temperatures are nearly unchecked, and the cold values can be much lower still, as Si₃N₄'s was at 100 K.", "cautions": ["Some of these results are doubtful; see the notes after them."], "at_300_k_w_per_m_k": 1.03, "along_x_y_and_z_at_300_k_w_per_m_k": [1.11, 1.03, 0.971], "by_temperature_w_per_m_k": {"100 K": 0.464, "150 K": 0.676, "200 K": 0.834, "250 K": 0.95, "300 K": 1.03, "400 K": 1.14, "500 K": 1.21, "600 K": 1.25}, "notes_on_the_results": {"cautions": ["In this cell, some interpolated modes away from Γ are imaginary, and are left out.", "In this cell, halving or doubling the Gaussian changes the value at 100 K by 12%."]}}, "dielectric_response": {"method": "Perturbation theory in r²SCAN+rVV10 by our DFT code, on a shifted 2×2×2 mesh, with the ions' part from the harmonic modes at Γ. One soft mode can dominate that part in a cell.", "known_error": "These weren't themselves checked against measurements. In 356 oxide cells both constants were a median 2% above those of a method in VASP, whose static constant erred by about 25% against measured oxides. That one was 1.6 to 1.8 times too high for five of nine films with much La or Zr, and only 0.4 to 0.6 of the four highest measured constants, those of Nb₂O₅, SrTa₂O₆, LaLuO₃ and a bismuth borate.", "electronic_dielectric_constant": 5.49, "static_dielectric_constant": 30.7, "mean_born_charges_e": {"O": -2.7, "Ta": 6.72, "Ti": 5.4}}, "run_times": ["r²SCAN+rVV10 relaxation, perturbation theory with a field and Allen–Feldman sums in our DFT code (100 atoms): 527 s on 16 vCPUs (AMD EPYC)."]}